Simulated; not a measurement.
{"formula": "Y3Ir2Si4", "space_group": "C2/m", "property": "orbital make-up of the electronic states", "method": {"name": "r²SCAN, with Löwdin's projections of the states", "program": "our DFT code", "known_error": "In our tests on 61 crystals, our DFT code and VASP agreed within 0.05 eV on a centre and 1 point on a share nine times in ten, but another choice of orbitals often changes a share by 10 to 60% of itself, and typically moves a centre by 0.1 eV, or by 0.3 for an early metal's d and 0.7 for a metal's p."}, "notes": ["Our DFT code projects the states on free atoms' orbitals, made orthogonal by Löwdin's method, and our own script averages over energy, so counts and shares are approximate.", "A shell's centre is the mean energy of the middle 80% of its filled states, over all its element's atoms, and its marks are the means around their 10% and 90% points. Its count includes its share of the bonds, so a formally empty shell has one too.", "Energies are from the Fermi level, and states are counted down to −12 eV, or −17 for Y 4d and Si 3p. A shell may have gaps between its marks, so its centre is a mean and needn't be a level. Weight in a distant band can pull a mark far out, and the centre too.", "Densities of states are of both spins, and are converged to about 5%, except beside narrow peaks and in dips. Those at the Fermi level are averaged over about 0.1 eV, so beside a steep edge they take in its tail.", "The rest of the states lies in shells that aren't named, such as most elements' outer s, or in no orbital, as between the atoms. Most metals' empty p shells aren't projected on, so their neighbours' counts and shares take in part of that weight.", "The d shell of Y is wide enough to take in part of the neighbours' states, so its weight in the filled states and at the Fermi level can be too high.", "These states are calculated without spin–orbit coupling, which would split Ir 5d."], "structure": {"cell": {"a": 10.735, "b": 4.141, "c": 7.978, "beta": 108.34}, "sites": [["Y", "2a", 0, 0, 0], ["Y", "4i", 0.3843, 0, 0.3016], ["Ir", "4i", 0.3103, 0, 0.6387], ["Si", "4i", 0.0977, 0, 0.4055], ["Si", "4i", 0.2798, 0, 0.9244]], "relaxed_in": "r²SCAN", "starting_structure": "a calculated one from the Alexandria database"}, "values": {"filled_shells": {"Y 4d": {"electrons_per_atom": 2.2, "centre_eV": -2.77, "lower_mark_eV": -7.9, "upper_mark_eV": -0.4}, "Ir 5d": {"electrons_per_atom": 8.1, "centre_eV": -3.65, "lower_mark_eV": -5.9, "upper_mark_eV": -1.5}, "Si 3p": {"electrons_per_atom": 2.9, "centre_eV": -3.65, "lower_mark_eV": -6.6, "upper_mark_eV": -1.1}}, "states_at_the_fermi_level_per_eV_per_atom": 0.4, "mean_states_per_eV_per_atom_in_ranges_from_the_fermi_level": {"−1.5 to 0 eV": 0.45, "−0.3 to 0 eV": 0.44, "0 to 0.3 eV": 0.38, "0 to 1.5 eV": 0.46}, "shares_at_the_fermi_level_percent": {"Y 4d": 49, "Si 3p": 21, "Ir 5d": 20, "the rest": 11}, "states_at_the_fermi_level_per_eV_per_atom_of_its_element": {"Y 4d": 0.59, "Ir 5d": 0.35, "Si 3p": 0.18}}, "ground_state": {"method": "r²SCAN", "program": "our DFT code", "energy_above_hull_meV_per_atom": 39, "magnetic_order": "none"}, "notes_on_the_results": {"notes": ["Within 1.5 eV of the Fermi level the density of states, per eV and atom and averaged over about 0.1 eV, is highest (0.61) at +1.40 eV. Within 1.5 eV of the Fermi level it is lowest (0.35) at +0.70 eV."]}, "run_times": {"this_property": ["Our DFT code, r²SCAN single point with density of states (9 atoms, 405 k-points, 2,601-point k-mesh for the density of states): 33 s on 16 vCPUs (AMD EPYC)."]}}